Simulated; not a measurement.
{"material": "amorphous SiO₂/largely crystalline HfO₂ with an oxide layer of 50% Hg and 50% Sn", "family": "dipole layers between amorphous silica and largely crystalline hafnia", "design": {"dopant": "Hg", "codopant": "Sn", "share": 50}, "added_cations_1e14_per_cm2": {"Hg": 3.63, "Sn": 3.63}, "method": "Learned potentials made this structure. NEP89 quenched the two films, and PET-MAD relaxed them, and then, with every mass set to 25 u, melted the middle of the stack at 5000 K, held it at 3200 K for 4.5 ps, cooled it to 1400 K in 9 ps and then to 100 K, and relaxed it. r²SCAN at 500 eV (PAW, Γ point, dipole correction) then relaxed it for up to 12 steps, towards 0.12 eV/Å. Atoms tagged 0 stayed where the potentials put them, and those tagged 2 moved as one body. The undoped stacks' and crystalline oxides' values were calculated beforehand in the DFT code, with the same PAW files. A threshold shift is the vacuum step of a blank, which is the same stack with a layer of HfO₂, less this stack's.", "check_against_measurements": "This method missed its check: for six elements, differences between mean shifts were 0.32 V off, where 0.25 was allowed and predicting no change gives 0.44. That supports a large change's direction, and not its size. The other quantities are unchecked. No measured shift was compared for Hg. No measured shift was compared for Sn.", "limits": "There is no silicon channel, gate metal or fixed charge, and the layer was put at the interface by hand. The potentials have no explicit long-range electrostatics. PET-MAD's energies favour large dipoles more than r²SCAN's do, so it probably exaggerates differences between layers. The slab's free faces can set its gap. The melt's height is fixed by an assumed volume for each oxide, which the added thickness mostly repeats.", "note": "This is one small glass. Its step scatters from glass to glass by 0.6 to 1.2 V, depending on the layer, so only the mean of many is a prediction. A state's shares are as the DFT code divides it among the atoms, and another division would give other shares.", "zero_of_the_shifts": "The blank only adds HfO₂ to HfO₂, which should shift nothing, yet its vacuum step lies 0.26 ± 0.05 V from that of the stack with no layer, for an unknown cause. So the zero of these shifts is unsure by about that much, and those from the blank were mostly more negative than the measured ones.", "threshold_shift_of_all_cells_V": {"mean": -0.387, "standard_error": 0.074, "cells": 104, "mean_from_the_stack_with_no_layer": -0.126}, "left_out_of_the_mean_because": "the gap was under 0.2 eV", "r2SCAN": {"vacuum_step_hafnia_less_silica_eV": -0.923, "slab_gap_eV": 0.038, "highest_filled_state_shares": {"Si": 0.02, "O": 0.45, "Hf": 0.01, "Sn": 0.0, "Hg": 0.53}, "lowest_empty_state_shares": {"Si": 0.01, "O": 0.74, "Hf": 0.01, "Sn": 0.0, "Hg": 0.23}, "threshold_shift_V": -1.218, "largest_force_left_eV_per_angstrom": 0.094, "dopants": {"Hg": {"effective_coordination_number": 3.95, "oxygen_bond_angstrom": 2.346, "share_of_its_oxygens_on_Si": 0.61, "share_of_its_oxygens_on_Hf": 0.33}, "Sn": {"effective_coordination_number": 4.59, "oxygen_bond_angstrom": 2.002, "share_of_its_oxygens_on_Si": 0.39, "share_of_its_oxygens_on_Hf": 0.5}}, "Si_O_Si_bridges": 43, "oxygens_on_one_Si": 10, "O_O_bonds": 0}, "structure_from_the_learned_potentials": {"cell_angstrom": [10.5, 10.5, 29.0], "elements": "Si Si O O O Si O Si Si O O Si O O Si O O O O O O Si O O Si Si Si Si O O O Si O O O O Si O Si O O O O O Si O O O Si O O Si O Si O O Si O O O Si O Si O O O O O Si O Si O Hf O Hf O O O O O O O O O Hf Hf Hf Hf O O O O O O O Hf Hf Hf O O O O O Hf Hf O O O O Hf O Hf O O O Hf O Hf Hf O Hf O O Hf O O O O Hf Hf Hf O Hf O O O O O Hf O Hf O O O O O O O O Sn Hg O Sn O O Hg O Hg Sn O O O Hg Sn", "tags": "11010011101110000100101101000010011000100000001101111100010111110011101111111111112121212122211211222122222122221212212212121221212111212111122211111111111111111111", "positions_angstrom": [[5.226, 6.746, 14.092], [5.745, 7.533, 9.434], [6.332, 1.3, 5.099], [3.361, 4.709, 11.802], [5.314, 8.679, 8.306], [4.929, 1.329, 5.953], [3.992, 2.368, 10.772], [7.394, 3.763, 10.398], [9.388, 0.933, 14.676], [9.841, 3.925, 6.826], [5.795, 4.115, 10.485], [8.614, 1.166, 11.582], [1.145, 3.431, 11.312], [1.359, 10.039, 5.346], [8.41, 9.022, 7.293], [3.289, 8.158, 5.526], [5.456, 6.79, 6.322], [8.071, 4.737, 11.509], [3.045, 9.826, 7.539], [9.927, 9.384, 6.864], [4.47, 6.644, 9.9], [8.284, 3.799, 7.288], [1.902, 1.058, 10.238], [8.867, 1.263, 13.158], [10.483, 0.13, 5.991], [10.142, 7.096, 12.34], [7.74, 1.018, 5.873], [6.879, 6.454, 7.017], [4.402, 2.863, 6.033], [0.426, 1.409, 6.861], [0.323, 1.687, 14.89], [3.821, 6.833, 6.305], [3.861, 0.31, 5.262], [5.235, 3.212, 12.959], [6.094, 7.656, 15.125], [8.003, 7.577, 6.688], [0.567, 2.962, 7.252], [3.082, 6.84, 7.783], [0.776, 2.224, 10.295], [7.867, 2.301, 6.86], [8.279, 9.181, 8.885], [9.19, 0.723, 5.12], [6.716, 6.516, 8.636], [3.444, 5.372, 5.678], [4.472, 10.071, 8.312], [1.948, 3.514, 6.678], [4.606, 7.791, 12.999], [4.23, 10.422, 9.848], [2.856, 9.693, 5.908], [4.068, 6.009, 15.026], [7.566, 2.225, 10.925], [3.431, 5.807, 8.964], [6.644, 8.13, 10.629], [7.803, 5.229, 13.062], [8.104, 3.951, 8.88], [0.556, 2.949, 8.87], [3.469, 4.04, 6.628], [9.977, 1.424, 10.762], [7.447, 10.14, 6.655], [8.979, 6.375, 13.247], [4.624, 3.64, 11.544], [3.402, 0.227, 12.304], [1.816, 4.908, 11.249], [0.766, 5.962, 11.884], [3.98, 4.497, 8.133], [5.157, 0.792, 7.486], [2.075, 5.429, 9.726], [8.114, 10.156, 11.295], [3.397, 0.888, 10.851], [7.414, 4.981, 6.592], [8.146, 8.776, 10.48], [9.308, 7.773, 11.048], [7.167, 9.27, 19.182], [7.614, 7.356, 18.227], [7.631, 1.882, 19.766], [4.036, 10.37, 18.024], [8.923, 4.52, 16.932], [9.618, 5.322, 19.768], [4.292, 2.3, 18.101], [7.369, 2.918, 18.136], [5.786, 2.783, 16.163], [6.298, 9.373, 17.389], [2.372, 9.573, 23.892], [5.786, 2.821, 20.249], [2.37, 2.889, 22.367], [2.467, 9.119, 18.264], [5.869, 8.138, 22.372], [7.822, 6.249, 19.869], [4.12, 6.735, 21.886], [3.747, 4.939, 18.194], [9.371, 9.569, 23.897], [7.62, 9.257, 22.08], [2.369, 1.513, 23.839], [5.882, 5.443, 19.697], [0.846, 2.456, 18.023], [4.122, 0.224, 23.464], [2.676, 5.63, 16.607], [5.109, 0.809, 16.512], [2.37, 6.763, 23.842], [0.62, 9.256, 22.077], [0.623, 6.736, 21.886], [3.411, 1.289, 15.656], [0.62, 4.006, 22.074], [5.87, 2.89, 22.367], [7.621, 0.222, 23.465], [2.368, 4.322, 23.893], [7.619, 6.737, 21.886], [8.664, 0.167, 19.295], [4.119, 1.486, 21.883], [7.621, 5.473, 23.466], [0.623, 1.485, 21.881], [9.37, 2.889, 22.366], [2.318, 3.832, 15.857], [5.872, 4.318, 23.896], [6.061, 0.387, 19.694], [4.12, 5.473, 23.468], [7.622, 1.485, 21.882], [3.866, 6.281, 19.78], [0.621, 5.472, 23.465], [9.371, 6.76, 23.84], [0.594, 6.79, 19.668], [4.121, 4.007, 22.079], [2.517, 7.882, 20.133], [9.37, 8.139, 22.371], [1.395, 10.216, 16.814], [4.124, 9.259, 22.076], [9.37, 1.509, 23.835], [9.202, 7.869, 20.27], [2.372, 8.139, 22.37], [4.009, 1.232, 19.702], [0.621, 0.224, 23.463], [2.257, 0.019, 19.743], [5.539, 3.899, 18.246], [1.134, 5.384, 18.054], [5.87, 9.567, 23.901], [1.228, 7.015, 15.736], [9.371, 4.32, 23.894], [2.414, 2.703, 20.266], [1.611, 1.737, 16.344], [8.308, 1.498, 15.738], [0.809, 3.757, 19.48], [5.872, 1.507, 23.834], [7.621, 4.007, 22.077], [5.868, 6.758, 23.842], [6.031, 8.023, 20.282], [6.291, 5.818, 13.261], [5.529, 10.485, 14.766], [0.709, 8.129, 18.266], [0.447, 8.2, 13.159], [7.682, 3.374, 15.958], [10.058, 5.866, 16.082], [9.655, 9.843, 14.932], [4.214, 9.59, 13.675], [2.816, 9.084, 14.911], [8.066, 4.071, 14.134], [0.2, 0.3, 19.646], [9.465, 2.752, 20.255], [1.22, 8.648, 9.582], [5.947, 7.338, 17.03], [2.128, 5.366, 20.255], [6.157, 5.334, 16.939], [3.899, 7.438, 17.858], [3.926, 3.442, 14.495], [0.888, 8.898, 15.008]]}, "structure_after_r2SCAN": {"cell_angstrom": [10.5, 10.5, 29.0], "elements": "Si Si O O O Si O Si Si O O Si O O Si O O O O O O Si O O Si Si Si Si O O O Si O O O O Si O Si O O O O O Si O O O Si O O Si O Si O O Si O O O Si O Si O O O O O Si O Si O Hf O Hf O O O O O O O O O Hf Hf Hf Hf O O O O O O O Hf Hf Hf O O O O O Hf Hf O O O O Hf O Hf O O O Hf O Hf Hf O Hf O O Hf O O O O Hf Hf Hf O Hf O O O O O Hf O Hf O O O O O O O O Sn Hg O Sn O O Hg O Hg Sn O O O Hg Sn", "tags": "11010011101110000100101101000010011000100000001101111100010111110011101111111111112121212122211211222122222122221212212212121221212111212111122211111111111111111111", "positions_angstrom": [[5.247, 6.958, 13.77], [5.753, 7.535, 9.436], [6.332, 1.3, 5.099], [3.383, 4.761, 11.723], [5.314, 8.679, 8.306], [4.929, 1.329, 5.953], [3.985, 2.443, 10.639], [7.386, 3.819, 10.354], [9.455, 1.132, 14.571], [9.841, 3.925, 6.826], [5.801, 4.204, 10.383], [8.556, 1.238, 11.556], [1.135, 3.501, 11.308], [1.359, 10.039, 5.346], [8.41, 9.022, 7.293], [3.289, 8.158, 5.526], [5.456, 6.79, 6.322], [8.107, 4.829, 11.402], [3.045, 9.826, 7.539], [9.927, 9.384, 6.864], [4.468, 6.656, 9.897], [8.284, 3.799, 7.288], [1.874, 1.1, 10.236], [8.747, 1.387, 13.132], [10.483, 0.13, 5.991], [10.2, 7.218, 12.29], [7.74, 1.018, 5.873], [6.879, 6.454, 7.017], [4.402, 2.863, 6.033], [0.426, 1.409, 6.861], [0.43, 1.847, 14.586], [3.821, 6.833, 6.305], [3.861, 0.31, 5.262], [5.31, 3.27, 12.806], [6.061, 7.917, 14.805], [8.003, 7.577, 6.688], [0.567, 2.962, 7.252], [3.082, 6.84, 7.783], [0.752, 2.278, 10.31], [7.867, 2.301, 6.86], [8.279, 9.181, 8.885], [9.19, 0.723, 5.12], [6.716, 6.516, 8.636], [3.444, 5.372, 5.678], [4.472, 10.071, 8.312], [1.948, 3.514, 6.678], [4.605, 8.008, 12.702], [4.2, 10.444, 9.843], [2.856, 9.693, 5.908], [4.089, 6.219, 14.688], [7.511, 2.286, 10.896], [3.437, 5.812, 8.956], [6.669, 8.133, 10.626], [7.835, 5.368, 12.924], [8.104, 3.951, 8.88], [0.556, 2.949, 8.87], [3.469, 4.04, 6.628], [9.952, 1.494, 10.792], [7.447, 10.14, 6.655], [9.014, 6.504, 13.165], [4.643, 3.697, 11.42], [3.383, 0.398, 12.291], [1.821, 4.97, 11.22], [0.825, 6.066, 11.885], [3.98, 4.497, 8.133], [5.157, 0.792, 7.486], [2.05, 5.474, 9.692], [8.091, 10.214, 11.267], [3.389, 0.97, 10.806], [7.414, 4.981, 6.592], [8.143, 8.826, 10.47], [9.379, 7.866, 10.977], [7.132, 9.496, 18.883], [7.562, 7.595, 17.918], [7.594, 2.115, 19.453], [4.022, 10.57, 17.788], [8.546, 5.229, 16.634], [9.582, 5.579, 19.416], [4.143, 2.545, 17.781], [7.423, 3.361, 17.935], [5.856, 2.918, 16.023], [6.28, 9.614, 17.07], [2.312, 9.816, 23.554], [5.708, 3.054, 19.891], [2.31, 3.132, 22.028], [2.454, 9.363, 17.978], [5.809, 8.381, 22.034], [7.778, 6.452, 19.544], [4.06, 6.978, 21.548], [3.719, 5.2, 17.891], [9.312, 9.812, 23.558], [7.56, 9.5, 21.741], [2.309, 1.756, 23.5], [5.833, 5.693, 19.363], [0.757, 2.755, 17.675], [4.062, 0.467, 23.125], [2.795, 5.897, 16.223], [5.149, 0.965, 16.302], [2.31, 7.007, 23.503], [0.56, 9.5, 21.738], [0.563, 6.979, 21.547], [3.453, 1.419, 15.394], [0.56, 4.25, 21.735], [5.81, 3.133, 22.028], [7.561, 0.466, 23.126], [2.308, 4.565, 23.555], [7.559, 6.98, 21.547], [8.616, 0.418, 18.947], [4.059, 1.729, 21.544], [7.561, 5.716, 23.127], [0.563, 1.728, 21.542], [9.311, 3.132, 22.028], [2.376, 4.059, 15.594], [5.812, 4.561, 23.557], [6.05, 0.657, 19.295], [4.06, 5.716, 23.129], [7.562, 1.728, 21.544], [3.91, 6.597, 19.432], [0.561, 5.716, 23.126], [9.311, 7.003, 23.501], [0.505, 7.097, 19.358], [4.061, 4.25, 21.74], [2.476, 8.137, 19.79], [9.311, 8.382, 22.032], [1.41, 10.485, 16.539], [4.064, 9.502, 21.737], [9.31, 1.752, 23.497], [9.113, 8.124, 19.916], [2.312, 8.383, 22.031], [3.926, 1.476, 19.4], [0.561, 0.467, 23.124], [2.178, 0.277, 19.419], [5.446, 4.083, 17.974], [1.114, 5.642, 17.747], [5.81, 9.81, 23.562], [1.283, 7.188, 15.499], [9.311, 4.563, 23.555], [2.353, 2.955, 19.93], [1.677, 2.006, 16.071], [8.542, 1.808, 15.726], [0.718, 3.951, 19.206], [5.812, 1.75, 23.495], [7.561, 4.25, 21.738], [5.808, 7.002, 23.503], [5.896, 8.264, 19.919], [6.33, 5.992, 13.036], [5.639, 10.719, 14.54], [0.662, 8.372, 17.904], [0.469, 8.387, 13.056], [7.719, 3.601, 15.829], [10.113, 6.166, 16.008], [9.691, 10.042, 14.852], [4.291, 9.746, 13.58], [2.906, 9.15, 14.812], [8.058, 4.202, 13.989], [0.136, 0.539, 19.308], [9.424, 2.988, 19.93], [1.262, 8.811, 9.667], [5.94, 7.591, 16.71], [2.012, 5.642, 19.791], [6.032, 5.562, 16.6], [3.911, 7.671, 17.523], [3.985, 3.548, 14.296], [0.949, 9.144, 14.88]]}, "run_times": ["melt and quench of 2 cells with the learned potential PET-MAD, 64 runs (164 atoms): 2,399 to 5,592 s each on 4 vCPUs (AMD EPYC, Intel Xeon).", "r²SCAN relaxation, 123 runs (164 atoms): 128 to 1,615 s each on 16 vCPUs (AMD EPYC, Intel Xeon).", "HSE06 single point, 4 runs (164 atoms): 412 to 1,012 s each on 16 vCPUs (AMD EPYC, Intel Xeon)."]}